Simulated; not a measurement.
{"fragment": "CH3", "formula": "CH3", "covered_by": "Br*, 7 in the cell, or 6.2 a nm²", "face": "Mo(110)", "about": "Part of a network of reactions for the thermal atomic layer deposition of Mo on itself. The slab was cut from the crystal at rev-vdW-DF2's lattice (a = 3.149 Å), and is 6.7 Å thick, with its lowest 50% of atoms held. In rev-vdW-DF2's tests of this slab with Cl, CO and an adatom, a finer k-mesh than the energies' moved an energy of adsorption by up to 0.03 eV (1.5%), a wider cell (where the site was the same) by 0.02 eV (0.8%), and more held layers by 0.02 eV (0.9%), where the percentages are of those energies' mean size. ", "method": "Plane-wave PAW DFT in our DFT code. rev-vdW-DF2 made the structures and vibrations, from starts that learned potentials proposed, and r²SCAN+rVV10, optB88-vdW and RPBE are single points on those structures. optB88-vdW is close kin to rev-vdW-DF2, so their agreement shows little. RPBE has no dispersion, so it binds large fragments too weakly, to the slab and to each other. A star marks what is adsorbed. Energies are electronic, with no zero-point energy unless they say so. PET-MAD ran with D3 dispersion. The slab is Mo64, with its lowest 32 atoms held, in a cell of 1.12 nm² by 22.5 Å, with a dipole correction. Its k-mesh is 2×2 shifted for structures and 3×3 for energies, which are extrapolated from a Gaussian smearing of 0.2 eV. Each energy had a search for lower electronic states. rev-vdW-DF2's also tested for a magnet, and the other methods have spin only where it found one. In a bond or a structure the slab's atoms are marked (s) and the layer's (l), and z is from the slab's highest atom under the layer alone. Atoms count as bonded within 1.22 times the sum of their covalent radii plus 0.1 Å, and hollows of different stacking aren't told apart. Wavenumbers are with the slab held still, so by the reduced mass the stretch of a bond to one of its atoms is too low, by up to about half where that atom is much the lighter. The layer is held still too, so the stretch of a heavy atom's bond to one of its light atoms can be several times too low. The layer's copies are spectators, and whatever the equation names is added to them. Every structure has that same count, which stay whole on the slab but are arranged anew, and its energy is taken against the layer alone, as its own search arranged it, which needn't be the lowest way. What is added can squeeze the spectators into the rest of a small cell, which can cost more than on a wide face at this coverage. Only a metal atom that is added, bare or in a complex, may bond to spectators, and not if one of its ligands is their like. Any other bond to one counts as another species, and so as another step. Whether such a layer would form, or last at a process's temperature, isn't tested here.", "the_layer_alone_in_rev-vdW-DF2": {"copies_by_their_bonds": {"Br to 3 Mo": 6, "Br to 4 Mo": 1}}, "known_errors": ["Against 9 binding energies of H, O and small molecules on Ru, Rh and Ir, derived from measurements, the mean absolute error was 0.33 eV (29% of the mean size) in rev-vdW-DF2, 0.49 (43%) in r²SCAN+rVV10, 0.33 (29%) in optB88-vdW and 0.29 (25%) in RPBE. In rev-vdW-DF2, all of them were too strong. RPBE's error is mostly that of NH₃ and two alkanes, which it binds too weakly or not at all. In rev-vdW-DF2, 7 differences between them of over 0.2 eV (0.61 on average) were 25% off, and 100% had the right sign. So rev-vdW-DF2 missed our pass mark (0.2 eV and 25%, with differences under 50% off and 85% right in sign). Trends between faces are barely tested. No measured case had a halogen, a precursor or a large ligand, or was on Mo or a compound.", "That check is of clean faces. Among spectators only two values were checked, water's binding among O on Ru and CO's barrier to burning among O on Rh (with 0.44 of a layer, against the measured 0.5), and the mean absolute error was 0.18 eV (20% of the mean size) in rev-vdW-DF2, 0.33 (37%) in r²SCAN+rVV10, 0.18 (21%) in optB88-vdW and 0.27 (30%) in RPBE. These are too few for a pass.", "A lower arrangement may exist. A fragment that is no step's reactant has seldom had such a start.", "Of 161 random states and tops on covered faces, a search twice as long from another seed found one lower by over 0.1 eV for 29 (18%), by 1.12 eV at most, and only a higher one for 25. It found one for 1 of the 2 that had none.", "In 14 random cases with no spin in the narrower cells, VASP's r²SCAN+rVV10 gave the saddles' heights over their two ends within 0.008 eV of this program's on average (1.0% of their mean size), and 0.04 eV at worst."], "search": "The learned potential PET-MAD relaxed 72 starts, and then 32 changes to the lowest. Some were set aside, as it bonded to a spectator (23 starts). Another learned potential relaxed the lowest again. DFT relaxed 2 of the proposed structures.", "reaction": "CH3(g) → CH3*", "its_energy_eV": {"covered": {"rev-vdW-DF2": -2.29, "r²SCAN+rVV10": -2.21, "optB88-vdW": -2.23, "RPBE": -1.57, "range": "0.72 eV, 35% of their mean size (0.08 eV without RPBE)", "signs": "agree"}, "clean": {"rev-vdW-DF2": -2.68, "r²SCAN+rVV10": -2.65, "optB88-vdW": -2.58, "RPBE": -2.04}}, "rise_from_the_clean_face_eV": {"rev-vdW-DF2": 0.39, "r²SCAN+rVV10": 0.44, "optB88-vdW": 0.35, "RPBE": 0.48, "range": "0.13 eV, 31% of their mean size (0.09 eV without RPBE)", "signs": "agree"}, "in_rev-vdW-DF2": {"bonded": "C to 3 Mo", "bonded_on_the_clean_face": "C to 3 Mo", "bonds_to_the_slab_Å": {"C1–Mo(s)": [2.26, 2.5, 2.5]}, "own_bonds_Å": {"C1–H2": 1.11, "C1–H3": 1.12, "C1–H4": 1.11}, "bader_charge_e": -0.47, "bader_charges_e": {"C1": -0.53, "H2": 0.02, "H3": 0.03, "H4": 0.02}, "work_function_eV": {"the_layer_alone": 4.38, "with_it": 4.32}, "wavenumbers_cm-1": "222 226 363 378 445 511 1199 1305 1306 2778 2839 2856", "to_the_nearest_spectators_Å": ["H4–Br(l) 2.71", "H2–Br(l) 2.71", "H3–Br(l) 3.41"], "structure_Å": "C1 0.00 0.00 1.67; H2 -0.09 -1.01 2.13; H3 -0.85 0.59 2.10; H4 0.92 0.43 2.13; Mo(s) 1.68 0.71 -0.04; Mo(s) -0.11 -1.82 -0.04; Mo(s) -1.03 0.73 -0.20; Br(l) 3.42 1.45 2.04; Br(l) -0.23 -3.71 2.04; Br(l) -3.63 2.57 2.02"}, "run_times": ["a search for a fragment's layers with the learned potential PET-MAD (78 atoms): 1,186 s on 16 vCPUs (AMD EPYC).", "anneals by molecular dynamics, and relaxations with a learned potential, and not DFT (71 atoms): 87 s on one shared H100.", "relaxations with a learned potential, and not DFT, 2 runs (71 to 75 atoms): 1 to 2 s each on one shared H100.", "rev-vdW-DF2 relaxation of a slab in our DFT code, 7 runs (71 to 75 atoms): 37 to 89 s each on 16 vCPUs (AMD EPYC).", "rev-vdW-DF2 single point on a slab in our DFT code, with a search for lower electronic states, 4 runs (71 to 75 atoms): 21 to 331 s each on 16 vCPUs (AMD EPYC).", "a search for a fragment's poses with the learned potential PET-MAD (68 atoms): 51 s on 16 vCPUs (AMD EPYC).", "a search for a fragment's poses among spectators with the learned potential PET-MAD (75 atoms): 398 s on 16 vCPUs (Intel Xeon).", "r²SCAN+rVV10 single point on a slab in our DFT code, with a search for lower electronic states, 2 runs (71 to 75 atoms): 138 to 480 s each on 16 vCPUs (AMD EPYC, Intel Xeon).", "optB88-vdW single point on a slab in our DFT code, with a search for lower electronic states, 2 runs (71 to 75 atoms): 43 to 172 s each on 16 vCPUs (AMD EPYC, Intel Xeon).", "RPBE single point on a slab in our DFT code, with a search for lower electronic states, 2 runs (71 to 75 atoms): 32 to 38 s each on 16 vCPUs (AMD EPYC).", "rev-vdW-DF2 force constants of an adsorbate by finite differences in our DFT code (75 atoms): 333 s on 16 vCPUs (AMD EPYC)."]}